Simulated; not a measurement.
{"formula": "Sb4O5F2", "space_group": "P2_1", "property": "electric field gradients and quadrupole couplings", "method": {"name": "r²SCAN+rVV10", "program": "dft", "known_error": "In our tests on 74 crystals, 83 quadrupole couplings of various elements lay typically 10% from the measured ones, and within 25% four times in five, though small ones can be far off."}, "notes": ["The gradients are for atoms at rest. Vzz is the tensor's principal value of largest size. A coupling is the size of eQVzz/h, for the isotope's tabulated quadrupole moment Q (Stone, IAEA, INDC(NDS)-0833, 2021). A site's number counts its element's sites in the structure's order.", "Spin–orbit coupling is left out, which can move the gradients at and beside Sb. In our tests it moved some heavy elements' by next to nothing, and Bi's in Bi₂Se₃ by over half.", "The remaining notes are on the crystal's structure and ground state.", "The gap in r²SCAN+rVV10 is typically 20 to 30% too narrow, by our tests."], "caution": "Some of these results are doubtful; see the notes after them.", "values": {"sites": {"Sb1": {"Vzz_1e21_V_per_m2": -41.9, "asymmetry": 0.41, "Vzz_axis": "at 44° to its shortest bond (to O)", "isotope": "121Sb", "quadrupole_coupling_size_MHz": 550, "highest_NQR_line_MHz": 160}, "Sb2": {"Vzz_1e21_V_per_m2": -43.6, "asymmetry": 0.48, "Vzz_axis": "at 33° to its shortest bond (to O)", "isotope": "121Sb", "quadrupole_coupling_size_MHz": 572, "highest_NQR_line_MHz": 165}, "Sb3": {"Vzz_1e21_V_per_m2": -37.7, "asymmetry": 0.11, "Vzz_axis": "at 48° to its shortest bond (to O)", "isotope": "121Sb", "quadrupole_coupling_size_MHz": 495, "highest_NQR_line_MHz": 148}, "Sb4": {"Vzz_1e21_V_per_m2": -40.6, "asymmetry": 0.32, "Vzz_axis": "at 37° to its shortest bond (to O)", "isotope": "121Sb", "quadrupole_coupling_size_MHz": 534, "highest_NQR_line_MHz": 157}, "Sb5": {"Vzz_1e21_V_per_m2": -41.7, "asymmetry": 0.38, "Vzz_axis": "at 37° to its shortest bond (to O)", "isotope": "121Sb", "quadrupole_coupling_size_MHz": 547, "highest_NQR_line_MHz": 160}, "Sb6": {"Vzz_1e21_V_per_m2": -37.4, "asymmetry": 0.13, "Vzz_axis": "at 49° to its shortest bond (to O)", "isotope": "121Sb", "quadrupole_coupling_size_MHz": 491, "highest_NQR_line_MHz": 147}, "Sb7": {"Vzz_1e21_V_per_m2": -36.6, "asymmetry": 0.53, "Vzz_axis": "at 30° to its shortest bond (to O)", "isotope": "121Sb", "quadrupole_coupling_size_MHz": 481, "highest_NQR_line_MHz": 137}, "Sb8": {"Vzz_1e21_V_per_m2": -36.8, "asymmetry": 0.58, "Vzz_axis": "at 34° to its shortest bond (to O)", "isotope": "121Sb", "quadrupole_coupling_size_MHz": 483, "highest_NQR_line_MHz": 137}, "O1": {"Vzz_1e21_V_per_m2": -8.78, "asymmetry": 0.83, "isotope": "17O", "quadrupole_coupling_size_MHz": 5.43, "highest_NQR_line_MHz": 1.48}, "O2": {"Vzz_1e21_V_per_m2": 8.94, "asymmetry": 0.83, "isotope": "17O", "quadrupole_coupling_size_MHz": 5.53, "highest_NQR_line_MHz": 1.5}, "O3": {"Vzz_1e21_V_per_m2": -9.32, "asymmetry": 0.31, "isotope": "17O", "quadrupole_coupling_size_MHz": 5.77, "highest_NQR_line_MHz": 1.7}, "O4": {"Vzz_1e21_V_per_m2": -8.44, "asymmetry": 0.87, "isotope": "17O", "quadrupole_coupling_size_MHz": 5.22, "highest_NQR_line_MHz": 1.41}, "O5": {"Vzz_1e21_V_per_m2": 10.1, "asymmetry": 0.55, "isotope": "17O", "quadrupole_coupling_size_MHz": 6.27, "highest_NQR_line_MHz": 1.79}, "O6": {"Vzz_1e21_V_per_m2": -8.72, "asymmetry": 0.86, "isotope": "17O", "quadrupole_coupling_size_MHz": 5.4, "highest_NQR_line_MHz": 1.46}, "O7": {"Vzz_1e21_V_per_m2": 10.3, "asymmetry": 0.5, "isotope": "17O", "quadrupole_coupling_size_MHz": 6.39, "highest_NQR_line_MHz": 1.83}, "O8": {"Vzz_1e21_V_per_m2": -8.92, "asymmetry": 0.49, "isotope": "17O", "quadrupole_coupling_size_MHz": 5.52, "highest_NQR_line_MHz": 1.59}, "O9": {"Vzz_1e21_V_per_m2": -8.66, "asymmetry": 0.74, "isotope": "17O", "quadrupole_coupling_size_MHz": 5.36, "highest_NQR_line_MHz": 1.48}, "O10": {"Vzz_1e21_V_per_m2": 8.54, "asymmetry": 0.98, "isotope": "17O", "quadrupole_coupling_size_MHz": 5.28, "highest_NQR_line_MHz": 1.4}, "F1": {"Vzz_1e21_V_per_m2": 8.42, "asymmetry": 0.21}, "F2": {"Vzz_1e21_V_per_m2": 5.34, "asymmetry": 0.71}, "F3": {"Vzz_1e21_V_per_m2": 8.4, "asymmetry": 0.6}, "F4": {"Vzz_1e21_V_per_m2": 6.92, "asymmetry": 0.98}}}, "structure": {"cell": {"a": 10.853, "b": 5.337, "c": 13.802, "beta": 104.71}, "sites": [["Sb", "2a", 0.0717, 0.0138, 0.2037], ["Sb", "2a", 0.0796, 1, 0.9326], ["Sb", "2a", 0.1825, 0.6791, 0.6625], ["Sb", "2a", 0.2469, 0.5976, 0.4078], ["Sb", "2a", 0.309, 0.585, 0.1305], ["Sb", "2a", 0.3401, 0.1809, 0.8221], ["Sb", "2a", 0.3827, 0.0943, 0.5403], ["Sb", "2a", 0.4246, 0.0958, 0.2745], ["O", "2a", 0.033, 0.8038, 0.0802], ["O", "2a", 0.0778, 0.3063, 0.1184], ["O", "2a", 0.2651, 0.9132, 0.1978], ["O", "2a", 0.2608, 0.7367, 0.5481], ["O", "2a", 0.274, 0.3627, 0.6974], ["O", "2a", 0.3132, 0.4104, 0.2576], ["O", "2a", 0.3228, 0.8618, 0.751], ["O", "2a", 0.3475, 0.9214, 0.4051], ["O", "2a", 0.4085, 0.4142, 0.4628], ["O", "2a", 0.4824, 0.7301, 0.1898], ["F", "2a", 0.0752, 0.0874, 0.787], ["F", "2a", 0.1297, 0.6002, 0.8466], ["F", "2a", 0.1978, 0.2266, 0.4891], ["F", "2a", 0.4247, 0.2283, 0.128]], "relaxed_in": "r²SCAN+rVV10", "starting_structure": "a calculated one from the Alexandria database"}, "ground_state": {"method": "r²SCAN+rVV10", "program": "dft", "energy_above_hull_meV_per_atom": 38, "magnetic_order": "none"}, "notes_on_the_results": {"notes": ["By Löwdin's projections, Sb1's p orbital along the axis of Vzz holds 0.85 electrons, and the two across it 0.50 each on average; Sb2's p orbital along the axis of Vzz holds 0.82 electrons, and the two across it 0.49 each on average; Sb5's p orbital along the axis of Vzz holds 0.86 electrons, and the two across it 0.50 each on average. These counts move charge from anions to cations, so they compare only between sites with like neighbours, and to about 0.03 electron. In our tests such counts followed large changes of a gradient, but not always those of about 10%.", "Where the asymmetry is near 1, Vzz's sign and axis say little.", "The remaining notes are on the crystal's structure and ground state.", "Another structure of this formula, one from the Materials Project in space group Pnma, whose strongest bonds, judged by their lengths, form chains, lies 9 meV per atom below the crystal."]}, "run_times": {"this_property": ["r²SCAN+rVV10 single point with electric field gradients (44 atoms, 60 k-points): 78 s on 16 vCPUs (Intel Xeon).", "r²SCAN+rVV10 single point (44 atoms, 60 k-points): 65 s on 16 vCPUs (AMD EPYC).", "Together these used 38 vCPU-minutes."]}}